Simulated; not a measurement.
{"property": "energy of a planar fault", "host": "Ge", "host_structure": "hexagonal-diamond", "fault": "prismatic stacking fault on (1 1 -2 0), with a shift of 1/2[1 -1 0 1]", "series": ["The prismatic stacking fault on (1 1 -2 0), with a shift of 1/2[1 -1 0 1] in hexagonal-diamond crystals", "Planar faults in hexagonal-diamond Ge"], "definition": "The energy is the excess over the perfect crystal, for each unit of the fault's area.", "method": "r²SCAN, with plane waves and PAW, in a periodic cell of 60 atoms with no vacuum, and one fault in its 30 Å. The learned potential PET-MAD relaxed 4 shaken starts, and 4 in cells doubled in the plane. r²SCAN relaxed the ideal structure, the potential's lowest and a shake of the best, with the atoms and the cell's third vector free. No atom was added or removed. The plane waves faded out smoothly about a cutoff of 360 eV, with Gaussian smearing of 0.01 eV, and energies are taken to zero width. It was relaxed on 4×4×1 k-points, and its energy is on 7×7×1 (generalised). The DFT code's search for lower electronic states ran on each final structure, and included magnetic ones. HSE06, PBEsol and LDA repeated it as single points on r²SCAN's structures, at 300, 300 and 300 eV. The structures were scaled by 1.000 for PBEsol and 0.990 for LDA, which brings the pure host to that functional's own volume. HSE06 took the coarser mesh, and its energies add r²SCAN's change from that to the finer one. TASK gave band edges alone. There is no spin–orbit coupling, and no vibration or temperature. Neighbours are listed out to 2.99 Å, or to 1.22 times the nearest one's distance if that is more.", "known_errors": "Boundaries of this sort haven't been checked against measurements. Cells half as long again moved 14 faults' energies by 1.2 mJ/m² (0.5%) on average, and at most by 9 (2.5%). A search with about three times the starts changed none of 19 boundaries drawn at random.", "doubts": ["Some of these results are doubtful; see the notes after them."], "fault_energy_mJ_per_m2": {"r2SCAN": 504, "HSE06": 489, "PBEsol": 440, "LDA": 477}, "agreement": "The methods agree on the sign. They span 64, or 13% of their mean size.", "band_edges": {"about": "These are one-electron levels of the repeated cell, with no exciton. Each shift is from the perfect crystal's edge, aligned by the atoms' potentials midway between faults, and a narrowing over the gap means that the bands overlap. r²SCAN looked for the edges at the crystal's valleys and along lines of the plane's zone, and the other functionals took its best k-points, which are in the cell's first two reciprocal vectors. A share is a level's within 4 Å of a fault's middle, where 27% of the atoms lie. A level that the fault binds weakly or repels depends on the faults' spacing. A shift away from the gap comes from the repetition, and a lone fault has none. Against 12 measured falls of an exciton's energy at stacking faults, HSE06's narrowing had a median error of 23% (0.03 eV). It was within 15% for six of seven faults in 4H-SiC and 78% too large for the (4,1) fault, and 31 to 52% too small in GaN, ZnO and GaAs. Other boundaries' levels weren't checked. Cells half as long again moved five narrowings by 0.02 eV (14%) on average, and more than doubled 3C-SiC's, which is polar.", "HSE06": {"perfect_gap_eV": 0.384, "narrowing_eV": 0.028, "last_filled_level": {"shift_eV": 0.024, "share_near_a_fault": 0.33, "k_in_the_plane": [0.0, 0.0]}, "first_empty_level": {"shift_eV": -0.005, "share_near_a_fault": 0.26, "k_in_the_plane": [0.0, 0.0]}}, "r2SCAN": {"perfect_gap_eV": 0.097, "narrowing_eV": 0.032, "last_filled_level": {"shift_eV": 0.024, "share_near_a_fault": 0.32, "k_in_the_plane": [0.0, 0.0]}, "first_empty_level": {"shift_eV": -0.008, "share_near_a_fault": 0.26, "k_in_the_plane": [0.0, 0.0]}}, "TASK": {"perfect_gap_eV": 0.494, "narrowing_eV": 0.059, "last_filled_level": {"shift_eV": 0.036, "share_near_a_fault": 0.35, "k_in_the_plane": [0.0, 0.0]}, "first_empty_level": {"shift_eV": -0.023, "share_near_a_fault": 0.27, "k_in_the_plane": [0.0, 0.0]}}, "agreement_on_the_narrowing": "The methods agree on the sign. They span 0.031, or 78% of their mean size."}, "at_the_fault_r2SCAN": {"energy_for_each_cell_of_the_plane_meV": 1438.8, "area_of_that_cell_ang2": 45.72, "on_the_coarser_mesh_mJ_per_m2": 511, "expansion_along_the_normal_ang": 0.207, "nearest_inequivalent_atoms": [{"element": "Ge", "height_ang": -5.11, "neighbours_ang": "2 Ge at 2.448, 1 Ge at 2.453, 1 Ge at 2.466", "bader_charge_e": 0.0}, {"element": "Ge", "height_ang": -3.13, "neighbours_ang": "1 Ge at 2.421, 1 Ge at 2.435, 2 Ge at 2.451", "bader_charge_e": 0.01}, {"element": "Ge", "height_ang": -1.17, "neighbours_ang": "1 Ge at 2.435, 1 Ge at 2.464, 2 Ge at 2.474", "bader_charge_e": -0.01}]}, "starts_on_the_coarser_mesh_r2SCAN": [{"start": "the ideal structure", "atoms": 60, "energy_mJ_per_m2": 511, "sideways_move_from_the_ideal_ang": 0.02, "ended": "as the one given"}, {"start": "the potential's lowest", "atoms": 60, "energy_mJ_per_m2": 511, "sideways_move_from_the_ideal_ang": 0.01}, {"start": "a shake of the best", "atoms": 60, "energy_mJ_per_m2": 511, "sideways_move_from_the_ideal_ang": 0.01}], "perfect_crystal_r2SCAN": {"space_group": "P6_3/mmc (194)", "unstrained_cell_to_which_the_indices_refer": {"a_ang": 3.997, "b_ang": 3.997, "c_ang": 6.604, "alpha": 90.0, "beta": 90.0, "gamma": 120.0}, "bulk_modulus_at_fixed_shape_and_sites_GPa": 72, "unstrained_gap_eV": 0.1, "atoms": [{"element": "Ge", "neighbours_ang": "3 Ge at 2.453, 1 Ge at 2.470", "bader_charge_e": 0.0}]}, "structure_r2SCAN": {"space_group": "Cmme (67)", "cell_ang": [[6.604, 0.0, 0.0], [0.0, 6.922, 0.0], [-3.302, 0.0, 30.182]], "atoms_ang": ["Ge -0.002 1.153 0.913", "Ge 3.300 5.769 0.913", "Ge 4.133 1.153 0.913", "Ge 0.831 5.769 0.913", "Ge -0.002 4.614 2.911", "Ge 3.300 2.308 2.911", "Ge 4.133 4.614 2.911", "Ge 0.831 2.308 2.911", "Ge -0.002 1.153 4.908", "Ge 3.300 5.770 4.908", "Ge 4.133 1.153 4.908", "Ge 0.831 5.770 4.908", "Ge -0.002 4.614 6.906", "Ge 3.300 2.308 6.906", "Ge 4.133 4.614 6.906", "Ge 0.831 2.308 6.906", "Ge -0.004 1.149 8.901", "Ge 3.298 5.773 8.901", "Ge 4.135 1.149 8.901", "Ge 0.833 5.773 8.901", "Ge -0.011 4.594 10.876", "Ge 3.291 2.328 10.876", "Ge 4.142 4.594 10.876", "Ge 0.840 2.328 10.876", "Ge 0.000 1.160 12.841", "Ge 3.302 5.762 12.841", "Ge 4.131 1.160 12.841", "Ge 0.829 5.762 12.841", "Ge 3.302 1.160 15.171", "Ge 0.000 5.762 15.171", "Ge 0.829 1.160 15.171", "Ge 4.131 5.762 15.171", "Ge 3.291 4.594 17.137", "Ge -0.011 2.328 17.137", "Ge 0.840 4.594 17.137", "Ge 4.142 2.328 17.137", "Ge 3.298 1.149 19.112", "Ge -0.004 5.773 19.112", "Ge 0.833 1.149 19.112", "Ge 4.135 5.773 19.112", "Ge 3.300 4.614 21.107", "Ge -0.002 2.308 21.107", "Ge 0.831 4.614 21.107", "Ge 4.133 2.308 21.107", "Ge 3.300 1.153 23.105", "Ge -0.002 5.770 23.105", "Ge 0.831 1.153 23.105", "Ge -2.471 5.770 23.105", "Ge 3.300 4.614 25.102", "Ge -0.002 2.308 25.102", "Ge 0.831 4.614 25.102", "Ge -2.472 2.308 25.102", "Ge 3.300 1.153 27.100", "Ge -0.002 5.769 27.100", "Ge 0.831 1.153 27.100", "Ge -2.472 5.769 27.100", "Ge 3.300 4.614 29.097", "Ge -0.002 2.308 29.097", "Ge 0.831 4.614 29.097", "Ge -2.472 2.308 29.097"]}, "notes_on_the_results": {"doubts": ["In HSE06 the DFT code warned of gap_may_close. That is a numerical caution on a cell with little or no gap, and not a finding."]}, "run_times": ["r²SCAN relaxation of the perfect crystal, in the DFT code (4 atoms): 14 s on 8 vCPUs (AMD EPYC).", "a search of a boundary's structures on the learned potential PET-MAD (60 atoms): 45 s on 16 vCPUs (Intel Xeon).", "r²SCAN relaxation of a fault, with single points of it and of the perfect crystal, in the DFT code (60 atoms): 509 s on 16 vCPUs (AMD EPYC).", "HSE06 single points on r²SCAN's structures, in the DFT code (60 atoms): 1,037 s on 16 vCPUs (Intel Xeon).", "PBEsol search for the perfect crystal's volume, in the DFT code (4 atoms): 8 s on 8 vCPUs (Intel Xeon).", "PBEsol single points on r²SCAN's structures, in the DFT code (60 atoms): 179 s on 16 vCPUs (Intel Xeon 6975P-C).", "LDA search for the perfect crystal's volume, in the DFT code (4 atoms): 8 s on 8 vCPUs (Intel Xeon).", "LDA single points on r²SCAN's structures, in the DFT code (60 atoms): 246 s on 16 vCPUs (Intel Xeon).", "TASK single points on r²SCAN's structures, in the DFT code (60 atoms): 557 s on 16 vCPUs (Intel Xeon)."]}